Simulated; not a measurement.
{"material": "amorphous Si₂N₂O", "defect": "interstitial O", "method": "These results are calculated by density functional theory, in the hybrid HSE06 unless a key names another functional. The film is modelled by 6 periodic cells, with no surface, which were chosen from 32 for a low energy, a wide gap and few dangling bonds. First the learned potential PET-MAD-S 1.6 quenched 1 from the melt at about 60 K/ps, with springs to keep hot anions from pairing; learned NEP potentials quenched 5 from the melt at about 4 K/ps and a chosen density, with springs against gas molecules, and the learned PET-MAD-S 1.6 annealed those. r²SCAN then aged each by keeping whichever of over 100 local disturbances lowered it, and r²SCAN+rVV10 relaxed it to zero stress. Plain r²SCAN then relaxed its atoms once more. Each site is a random hollow of a cell. The film only relaxes about the defect, and isn't melted or annealed with it. The search can move the defect by a bond or more, and to another place at each charge. Our plane-wave PAW DFT code relaxed each charge at fixed volume and spin, first in r²SCAN (500 eV) from distorted starts and from the neighbouring charges' structures, and then in HSE06 (450 eV) from the best of those, at the k-point (¼, ¼, ¼), with Γ too for the band edges. Spin–orbit coupling and zero-point motion are left out. Charged cells have Kumagai and Oba's correction, and vertical levels that of Gake et al., both in our own code, with the film's dielectric constants from perturbation theory in r²SCAN, at Γ in one to three of its cells.", "known_error": "In our tests, mostly on vacancies, H and main-group guests in oxides and nitrides, a site's thermodynamic level in HSE06 moved by 0.05 eV in VASP at the same structures (root mean square), by 0.2 in a cell four times as large, and by 0.2 with 60% more starts, which moved a mean of six sites by 0.1. Most hardly moved, and a few by 1 eV or more. Those starts moved HSE06's vertical levels by 0.4 eV, and formation energies in both HSE06 and r²SCAN by 0.2, apart from two sites in Si₃N₄. Where we compared them, HSE06's gaps of such cells lay from about 1.5 eV under measured ones (SiO₂ and AlN) to about 1 over (Nb₂O₅), so whether a level near an edge is in a real film's gap isn't settled.", "check_against_measurements": "We found no measured level of an identified defect in an amorphous nitride. In HSE06, eleven vertical levels in amorphous oxides were 0.9 eV from measured absorption, photoemission and detrapping energies (root mean square), which misses our bar of 0.6, though an absorption also has the attraction that these leave out. The error in a change was 1.2 eV, against 2.1 for predicting none. HSE06's thermodynamic levels in two silicate glasses failed against redox potentials in melts: under 80% of pairs were in order, and changes were worse than predicting none. A melt compensates each charge and these cells don't, and the errors follow the defect's charge, by about 1 eV for each unit.", "definitions": "A level is the Fermi level at which two relaxed charges are equal in energy, whatever barrier lies between them. A vertical level keeps the atoms of its first charge, and has no attraction between electron and hole. Each method's edges are its own highest filled and lowest empty levels of the same cell with nothing added. They can be tail states, and they and the film's own traps can lie on the miscoordinated atoms that a fast quench leaves. U is the level at which a charge gains an electron less that at which it loses one. It is given only at sites where every carrier is on or beside the defect, so its mean needn't be the difference of the mean levels. A carrier counts as spread if under about half of it lies in a sphere of 15 atoms' volume. So small a cell can't hold a shallow, hydrogen-like state. A state with no unpaired electron is spin-restricted. Each method has its own state of each charge, which is the lowest that it found, except that one with a spread carrier has to be 0.7 eV lower to count, and one with a carrier trapped elsewhere 0.5 eV. Charges that weren't tried can be lower, as the film itself can trap further carriers. A bond is any contact within 0.45 Å of the covalent radii's sum that no third atom bridges at over 80°. Formation energies have the Fermi level at the method's own valence edge, and exchange atoms with O₂ molecules. They leave out what the glass itself gained, where undoing the defect shows a gain. An atom's spin or share is that in its Voronoi cell.", "charges_tried": ["+1", "0", "−1", "−2"], "site": "1 of 6", "place_angstrom": [6.47, 9.09, 10.04], "the_host_cells_atoms_by_number_of_bonds_in_r2scan": {"N": {"3": 44}, "O": {"2": 22}, "Si": {"4": 44}}, "structure_before_relaxing_made_from_the_r2scan_host": {"lattice_angstrom": [[11.022, -0.137, 0.061], [-0.137, 10.921, 0.035], [0.061, 0.035, 10.791]], "positions_angstrom": {"N1": [3.45, 0.89, 3.95], "N2": [7.99, 3.3, 9.17], "N3": [1.53, 9.65, 4.34], "N4": [6.12, 5.06, 7.89], "N5": [3.49, 0.44, 9.02], "N6": [10.26, 2.83, 3.14], "N7": [5.55, 7.4, 6.23], "N8": [6.37, 1.04, 4.39], "N9": [5.03, 4.61, 10.49], "N10": [3.64, 9.05, 10.58], "N11": [4.93, 0.68, 6.58], "N12": [4.88, 2.7, 8.5], "N13": [4.54, 2.79, 2.05], "N14": [6.62, 2.12, 0.44], "N15": [1.38, 8.79, 1.58], "N16": [0.16, 9.2, 6.72], "N17": [6.08, 4.74, 2.17], "N18": [4.64, 6.94, 9.14], "N19": [0.5, 1.02, 10.42], "N20": [4.67, 9.4, 4.94], "N21": [1.73, 7.89, 9.53], "N22": [10.86, 1.03, 7.78], "N23": [0.22, 6.28, 5.93], "N24": [6.95, 2.76, 6.6], "N25": [2.53, 2.38, 7.16], "N26": [7.3, 9.43, 4.46], "N27": [10.36, 9.59, 9.31], "N28": [8.84, 5.11, 7.34], "N29": [10.56, 7.89, 3.03], "N30": [3.05, 0.75, 0.91], "N31": [2.53, 7.8, 6.18], "N32": [8.3, 6.75, 2.13], "N33": [10.37, 7.36, 0.24], "N34": [9.1, 0.98, 10.05], "N35": [9.21, 7.87, 5.26], "N36": [0.75, 1.43, 5.12], "N37": [8.6, 5.72, 10.04], "N38": [2.05, 6.96, 3.7], "N39": [0.64, 3.85, 7.04], "N40": [9.26, 0.19, 4.24], "N41": [9.79, 4.44, 0.94], "N42": [3.1, 6.57, 0.95], "N43": [4.09, 9.12, 7.78], "N44": [10.11, 7.2, 8.21], "O45": [8.88, 10.09, 6.84], "O46": [9.87, 9.85, 1.2], "O47": [10.54, 3.34, 9.5], "O48": [2.37, 10.61, 6.56], "O49": [6.84, 0.93, 8.58], "O50": [6.06, 7.17, 3.55], "O51": [3.49, 4.93, 3.18], "O52": [5.25, 3.57, 4.64], "O53": [3.29, 4.76, 8.22], "O54": [2.64, 5.07, 5.75], "O55": [0.96, 5.16, 2.22], "O56": [7.74, 3.3, 3.99], "O57": [2.48, 2.73, 9.91], "O58": [1.22, 2.88, 1.32], "O59": [0.76, 0.7, 2.84], "O60": [7.61, 0.08, 2.02], "O61": [5.17, 0.2, 2.26], "O62": [9.73, 3.52, 5.61], "O63": [5.55, 10.76, 10.72], "O64": [5.86, 6.99, 0.84], "O65": [9.43, 5.41, 3.97], "O66": [7.38, 7.38, 8.23], "Si67": [5.92, 6.76, 7.84], "Si68": [9.25, 3.81, 4.11], "Si69": [10.39, 4.69, 6.56], "Si70": [5.65, 3.52, 0.91], "Si71": [5.9, 1.73, 7.52], "Si72": [6.59, 2.67, 4.93], "Si73": [6.59, 6.4, 2.18], "Si74": [6.31, 0.56, 1.16], "Si75": [4.82, 4.06, 3.15], "Si76": [1.79, 0.45, 4.12], "Si77": [10.37, 7.54, 6.53], "Si78": [-0.01, 8.1, 9.4], "Si79": [3.89, 10.71, 10.58], "Si80": [7.62, 0.06, 3.66], "Si81": [3.29, 2.1, 8.67], "Si82": [8.79, 9.6, 5.28], "Si83": [3.92, 1.23, 2.32], "Si84": [9.26, 6.14, 0.75], "Si85": [4.81, 4.37, 8.78], "Si86": [4.87, 0.24, 4.88], "Si87": [9.22, 4.12, 10.12], "Si88": [6.03, 8.3, 4.73], "Si89": [10.08, 10.69, 10.61], "Si90": [1.87, 6.44, 5.35], "Si91": [4.15, 8.36, 6.25], "Si92": [1.65, 9.28, 5.99], "Si93": [9.28, 7.0, 3.66], "Si94": [0.86, 2.12, 6.69], "Si95": [7.5, 4.04, 7.65], "Si96": [10.61, 1.26, 3.86], "Si97": [2.34, 4.12, 7.06], "Si98": [3.67, 10.72, 7.55], "Si99": [4.69, 6.29, 10.82], "Si100": [10.53, 1.73, 9.34], "Si101": [10.69, 8.48, 1.47], "Si102": [2.33, 8.04, 0.41], "Si103": [8.66, 6.42, 8.5], "Si104": [7.6, 1.76, 9.76], "Si105": [0.05, 3.86, 1.82], "Si106": [10.28, 10.24, 7.7], "Si107": [1.23, 8.39, 3.25], "Si108": [1.76, 1.75, 0.3], "Si109": [2.42, 5.86, 2.42], "Si110": [3.47, 8.23, 9.07], "O111": [6.47, 9.09, 10.04]}}, "gap_in_hse06_ev": 5.14, "gap_in_r2scan_ev": 4.16, "levels": [{"charges": "+1/0", "above_valence_edge_in_hse06_ev": 0.84, "below_conduction_edge_in_hse06_ev": 4.3, "above_valence_edge_in_r2scan_ev": 0.22}, {"charges": "0/−1", "above_valence_edge_in_hse06_ev": 1.46, "below_conduction_edge_in_hse06_ev": 3.68, "above_valence_edge_in_r2scan_ev": 0.43, "notes_on_hse06": ["Here a carrier lies mainly on the film's atoms beyond the defect's first neighbours at charge −1, in a trap that the film has anyway or that the defect made, or the defect has moved."]}, {"charges": "−1/−2", "above_valence_edge_in_hse06_ev": 2.27, "below_conduction_edge_in_hse06_ev": 2.87, "above_valence_edge_in_r2scan_ev": 1.64, "notes_on_hse06": ["Here a carrier lies mainly on the film's atoms beyond the defect's first neighbours at charge −1, in a trap that the film has anyway or that the defect made, or the defect has moved."]}], "vertical_levels": [{"from_charge": "+1", "to_charge": "0", "above_valence_edge_in_hse06_ev": 2.17, "below_conduction_edge_in_hse06_ev": 2.97}, {"from_charge": "0", "to_charge": "+1", "above_valence_edge_in_hse06_ev": -0.22, "below_conduction_edge_in_hse06_ev": 5.36, "notes_on_hse06": ["Here it lies within the valence band."]}], "states_in_hse06": [{"charge": "+1", "unpaired_electrons": 1, "carriers": "on or beside the defect", "lowest_of_the_charges_tried_at_fermi_levels": "below 0.84 eV", "formation_energy_in_hse06_ev": -0.3, "formation_energy_in_r2scan_ev": 0.29, "correction_included_in_hse06_ev": 0.34, "bonds_of_the_added_O": "N at 1.30, Si at 1.71 Å", "O_atoms_that_moved_over_1.2_angstrom_and_may_have_moved_the_defect": 1, "new_bonds_between_anions": ["N34–O111 at 1.30 Å"], "atoms_with_most_spin": [{"atom": "N34", "spin": 0.59, "from_the_added_atom_angstrom": 1.3, "bonds": "O at 1.30, Si at 1.78, Si at 1.83 Å"}, {"atom": "O111", "spin": 0.31}], "unpaired_electrons_tried_in_either_method": [1, 3], "starts": {"HSE06": 1, "r²SCAN": 34}, "largest_force_ev_per_angstrom": 0.016, "relaxed_positions_of_atoms_that_moved_over_0.15_angstrom": {"N2": [7.87, 3.42, 9.14], "N19": [0.33, 1.09, 10.51], "N27": [10.59, 9.52, 9.31], "N29": [10.65, 7.75, 3.07], "N34": [8.88, 1.21, 9.84], "O46": [10.08, 9.71, 1.3], "Si78": [0.09, 7.98, 9.39], "Si89": [10.33, 10.45, 10.69], "Si101": [10.81, 8.29, 1.51], "Si104": [7.28, 1.97, 9.69], "O111": [8.72, 10.98, 10.5]}}, {"charge": "0", "unpaired_electrons": 0, "carriers": "on or beside the defect", "lowest_of_the_charges_tried_at_fermi_levels": "above 0.84 eV and below 1.46 eV", "formation_energy_in_hse06_ev": 0.54, "formation_energy_in_r2scan_ev": 0.52, "bonds_of_the_added_O": "N at 1.42, Si at 1.64 Å", "O_atoms_that_moved_over_1.2_angstrom_and_may_have_moved_the_defect": 1, "new_bonds_between_anions": ["N34–O111 at 1.42 Å"], "other_minima": [{"uncorrected_energy_over_this_in_hse06_ev": 1.54, "unpaired_electrons": 0, "carriers": "some trapped elsewhere in the film"}], "unpaired_electrons_tried_in_either_method": [0, 2], "starts": {"HSE06": 2, "r²SCAN": 22}, "largest_force_ev_per_angstrom": 0.011, "relaxed_positions_of_atoms_that_moved_over_0.15_angstrom": {"N2": [7.84, 3.45, 9.14], "N19": [0.34, 1.07, 10.5], "N27": [10.56, 9.53, 9.33], "N29": [10.65, 7.74, 3.07], "N34": [8.93, 1.34, 9.9], "O46": [10.08, 9.7, 1.32], "Si89": [10.22, 10.48, 10.71], "Si101": [10.81, 8.3, 1.5], "Si104": [7.37, 1.95, 9.68], "O111": [8.68, 11.0, 10.57]}}, {"charge": "−1", "unpaired_electrons": 1, "carriers": "some trapped elsewhere in the film", "lowest_of_the_charges_tried_at_fermi_levels": "above 1.46 eV and below 2.27 eV", "formation_energy_in_hse06_ev": 2.0, "formation_energy_in_r2scan_ev": 0.94, "correction_included_in_hse06_ev": 0.38, "bonds_of_the_added_O": "Si at 1.62, Si at 1.73 Å", "O_atoms_that_moved_over_1.2_angstrom_and_may_have_moved_the_defect": 1, "atoms_with_most_spin": [{"atom": "N19", "spin": 0.82, "from_the_added_atom_angstrom": 4.5, "bonds": "Si at 1.69, Si at 1.70 Å"}], "unpaired_electrons_tried_in_either_method": [1], "starts": {"HSE06": 2, "r²SCAN": 25}, "largest_force_ev_per_angstrom": 0.016, "relaxed_positions_of_atoms_that_moved_over_0.15_angstrom": {"N5": [3.3, 0.45, 9.01], "N19": [0.76, 0.97, 10.29], "N27": [10.05, 9.57, 9.32], "O57": [2.67, 2.81, 10.01], "O60": [7.71, 0.42, 2.15], "O61": [5.34, 0.01, 2.1], "O63": [5.33, 11.01, 10.53], "Si74": [6.55, 0.29, 0.92], "Si83": [4.13, 1.08, 2.27], "Si89": [9.09, 10.35, 10.59], "O111": [7.51, 10.15, 10.91]}}, {"charge": "−2", "unpaired_electrons": 0, "lowest_of_the_charges_tried_at_fermi_levels": "above 2.27 eV", "formation_energy_in_hse06_ev": 4.26, "formation_energy_in_r2scan_ev": 2.58, "correction_included_in_hse06_ev": 0.95, "bonds_of_the_added_O": "Si at 1.63, Si at 1.72 Å", "O_atoms_that_moved_over_1.2_angstrom_and_may_have_moved_the_defect": 1, "unpaired_electrons_tried_in_either_method": [0], "starts": {"HSE06": 2, "r²SCAN": 12}, "largest_force_ev_per_angstrom": 0.011, "relaxed_positions_of_atoms_that_moved_over_0.15_angstrom": {"N13": [4.67, 2.69, 2.04], "N19": [0.77, 0.98, 10.31], "N27": [10.04, 9.56, 9.32], "O57": [2.73, 2.81, 10.08], "O60": [7.73, 0.45, 2.16], "O61": [5.36, 0.02, 2.13], "O63": [5.35, 10.98, 10.56], "Si74": [6.56, 0.29, 0.93], "Si83": [4.12, 1.08, 2.26], "Si89": [9.11, 10.37, 10.6], "Si100": [10.68, 1.58, 9.46], "O111": [7.53, 10.15, 10.94]}}]}